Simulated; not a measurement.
{"formula": "Ag3PuI2F6", "space_group": "C2/m", "property": "relaxed structure and formation energy", "method": {"name": "r²SCAN", "program": "dft", "known_error": "On compounds of Pa to Cm in our tests, with or without rVV10, it missed over 50 measured formation enthalpies by 0.07 to 0.08 eV per atom and 147 volumes by 2.2% on average."}, "notes": ["DFT took every step of the relaxation. No distortion of lower symmetry was looked for, except any that an order of spins or orbitals brings, so the crystal may be unstable against one.", "The values with spin–orbit coupling rest on a further run, with no atom moved and the spins started along c. All the others leave it out. With Pa to Cm we haven't tested the coupling's effect on the formation energy against measurement, and it can differ much between functionals and between programs.", "The hull is built from a list of measured and predicted phases of these elements, in the same method. Most of those were relaxed by a learned potential and then loosely by DFT, which in a few left the potential's cell as it was.", "In our tests the cohesive energies of 22 transition metals missed by 0.4 eV per atom on average, and a compound carries its elements' errors in proportion.", "In our tests the cohesive energies of Th to Cm missed by up to 1 eV per atom.", "The density takes Pu's mass number as 244.", "The states at the Fermi level are averaged over about 0.1 eV.", "A label such as Ag1 counts that element's sites, in the structure's order.", "Our list of phases has no other structure of this formula, so none was compared.", "A partly filled 5f shell has several states in r²SCAN, and a calculation can end in one that is up to 0.1 eV per atom above the lowest, with another gap and another ranking of the magnetic orders.", "The moments on plutonium are the spins alone, without the orbital moment, which opposes the spin and is usually as large or larger. The real moments on plutonium, and their order, may be quite different, or they may vanish.", "Plutonium has no stable isotope, so this crystal is radioactive.", "Without a U, r²SCAN can turn an insulating oxide or halide with moments into a metal.", "r²SCAN can give a metal moments that are too large, or that the real one lacks, and can choose the wrong order."], "caution": "Some of these results are doubtful; see the notes after them.", "structure": {"cell": {"a": 14.481, "b": 7.278, "c": 4.941, "beta": 91.37}, "sites": [["Ag", "2a", 0, 0, 0], ["Ag", "4f", 0.25, 0.25, 0.5], ["Pu", "2d", 0, 0.5, 0.5], ["I", "4i", 0.1875, 0, 0.1334], ["F", "4i", 0.3741, 0, 0.6959], ["F", "8j", 0.0538, 0.2928, 0.7473]], "relaxed_in": "r²SCAN", "before_relaxation": {"source": "a calculated one from the Alexandria database", "space_group": "C2/m", "cell": {"a": 14.918, "b": 7.42, "c": 5.15, "beta": 95.81}, "sites": [["Ag", "2a", 0, 0, 0], ["Ag", "4f", 0.25, 0.25, 0.5], ["Pu", "2d", 0, 0.5, 0.5], ["I", "4i", 0.1852, 0, 0.1443], ["F", "4i", 0.3777, 0, 0.669], ["F", "8j", 0.0523, 0.2966, 0.7501]]}}, "values": {"formation_energy_eV_per_atom": -2.012, "energy_above_hull_meV_per_atom": 87, "cohesive_energy_eV_per_atom": 3.65, "band_gap_eV": 0.0, "states_at_fermi_level_per_eV_per_atom": 0.55, "unenhanced_sommerfeld_coefficient_mJ_per_K2_per_mol_of_atoms": 1.31, "density_g_per_cm3": 5.97, "volume_Å3_per_atom": 21.69, "magnetic_order": "antiferromagnetic", "kind_of_order_is_decided_in_this_method": true, "net_moment_μB_per_formula_unit": 0.0, "formation_energy_with_spin_orbit_eV_per_atom": -2.035, "band_gap_with_spin_orbit_eV": 0.0, "states_at_fermi_level_with_spin_orbit_per_eV_per_atom": 0.44, "dimensions_of_bonding": 3, "is_polar": false, "nearest_neighbours_Å": {"Pu–F": 2.08, "Ag–F": 2.6, "Ag–I": 2.71}, "neighbours": {"Ag1": "4 F at 2.60 Å and 2 I at 2.78 Å", "Ag2": "2 I at 2.71 Å and 2 F at 2.72 Å [AgI₂F₂, flat, with angles of 90 and 180°; 2 more F at 3.14 Å]", "Pu": "6 F at 2.08 Å [PuF₆ octahedron]", "I": "3 Ag (2 at 2.71 and 1 at 2.78 Å)", "F1": "1 Pu at 2.08 Å and 2 Ag at 2.72 Å", "F2": "1 Pu at 2.08 Å and 1 Ag at 2.60 Å"}, "shortest_distances_of_other_pairs_Å": {"Ag–Ag": 3.64}, "lowest_mixture_of_other_formulas": [{"formula": "Ag2PuF6", "space_group": "P-62m", "share_of_atoms": 0.438, "formation_energy_eV_per_atom": -2.712, "structure_is_from": "our own calculations"}, {"formula": "AgI", "space_group": "P6_3mc", "share_of_atoms": 0.306, "formation_energy_eV_per_atom": -0.311, "structure_is_from": "the Materials Project"}, {"formula": "PuF4", "space_group": "C2/c", "share_of_atoms": 0.174, "formation_energy_eV_per_atom": -3.897, "structure_is_from": "the Materials Project"}, {"formula": "IF5", "space_group": "C2/c", "share_of_atoms": 0.083, "formation_energy_eV_per_atom": -1.686, "structure_is_from": "the Materials Project"}], "energy_above_that_mixture_meV_per_atom": 87}, "notes_on_the_results": {"notes": ["Through its 2 I and 4 F, Ag1 shares corners with 4 Ag (Ag–I–Ag 118°) and 4 Pu. Through its 2 I and 2 F, Ag2 shares edges with 2 Ag, and corners with 2 Ag (Ag–I–Ag 118°) and 2 Pu. Through its 6 F, Pu shares corners with 8 Ag.", "Started from a learned potential's guess instead, DFT relaxes the crystal into another form, which isn't clearly lower.", "The formation energy is relative to fcc Ag, distorted δ-Pu (not its usual form, antiferromagnetic in r²SCAN, unlike the real metal), solid I₂ and F₂ molecules.", "Any gap is under 0.05 eV. Its Fermi level lies about 0.1 eV below a gap of about 0.6 eV, with 2 holes between them for every 24 atoms. r²SCAN puts the filled 5f levels of plutonium too high and the empty ones too low, which can close a gap."]}, "run_times": {"relaxation_and_ground_state": ["The learned potential PET-OMat, first guess at the structure, which DFT may not use (12 atoms): 9 s on 4 vCPUs (Intel Xeon).", "r²SCAN single point, 18 runs (12 atoms): from 42 s (64 k-points, light settings) to 3.1 min (60 k-points, spin-polarised, light settings) on 4 vCPUs (Intel Xeon), summing to 30 min.", "r²SCAN single point, 47 runs (spin-polarised): from 16 s (24 atoms, 32 k-points, light settings) to 8.4 min (24 atoms, 36 k-points, light settings) on 16 vCPUs, summing to 1.8 h.", "r²SCAN relaxation, 10 runs (spin-polarised): from 66 s (12 atoms, 60 k-points, 2 steps) to 26 min (24 atoms, 80 k-points, 14 steps) on 16 vCPUs, summing to 1.7 h.", "r²SCAN single point with band energies (24 atoms, 192 k-points, bands at 250 k-points, spin-polarised): 22 min on 32 vCPUs (Intel Xeon).", "r²SCAN single point with density of states (24 atoms, 36 k-points, 288-point k-mesh for the density of states, spin-polarised): 12 min on 16 vCPUs (Intel Xeon).", "r²SCAN+SOC single point with density of states (24 atoms, 36 k-points, 288-point k-mesh for the density of states): 49 min on 16 vCPUs (Intel Xeon).", "Together these used 86 vCPU-hours."]}}